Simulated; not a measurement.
{"formula": "Sc2ZrAlN", "space_group": "P4/mmm", "property": "optical response and colour of a metal", "method": {"name": "r²SCAN", "program": "dft", "known_error": "In our tests on 21 metals, its reflectance near 633 nm missed the measured one by 4 percentage points in the median, but by 19 to 28 in copper, TiN and AuAl₂, and in an earlier test by 38 in VN."}, "notes": ["The spectrum is that of independent particles, without local fields or spin–orbit coupling. The free electrons' damping isn't calculated, but taken as 0.1 eV. The transitions between bands are smeared by 0.1 eV, and their lifetimes, which would smooth peaks and dips, are left out.", "A reflectance is a flat surface's at normal incidence, and the colour is that of its mirror reflection in daylight. They and ε are means over polarisations. The film is free-standing and has that mean ε, and the sunlight is AM1.5G. The sphere is far smaller than the wavelength, and a value for a range is a mean over photon energy.", "The lowest plasmon is taken as the first energy at which ε₁ rises through zero with an ε₂ under 2, or under 5 if that zero is sharp. The strongest peak of energy loss can lie far higher. Over 8 eV ε₁ often grazes zero, so the plasmon can be many eV wide, and another zero could have counted. Its energy hasn't been tested against measurement."], "values": {"unscreened_plasma_energy_of_free_electrons_eV": 3.76, "least_unscreened_plasma_energy_over_polarisations_eV": 3.51, "polarisation_of_plasmon_and_onset": "along c", "lowest_plasmon_eV": 8.51, "interband_onset_eV": null, "reflectance_percent": {"450 nm": 53, "550 nm": 57, "633 nm": 53, "650 nm": 52}, "permittivity_at_633_nm": {"ε1": 17, "ε2": 25}, "interband_ε2": {"0.5 eV": 6.5, "0.75 eV": 2.1, "1 eV": 8.5, "1.25 eV": 10, "1.5 eV": 11, "2 eV": 26, "3 eV": 15, "5 eV": 5.4}, "colour_CIELAB": {"L*": 80, "a*": -5, "b*": 2, "C*": 5}, "sunlight_absorbed_by_an_opaque_piece_percent": 51, "daylight_through_a_10_nm_film_percent": 16, "width_of_hyperbolic_range_eV": 0.0, "absorption_of_a_small_sphere_in_water_um2_per_um3": {"400 to 700 nm": 12, "700 to 1350 nm": 3.8}, "mean_interband_ε2_from_800_to_2500_nm": 7.4}, "structure": {"cell": {"a": 4.384, "c": 4.469}, "sites": [["Sc", "2e", 0, 0.5, 0.5], ["Zr", "1a", 0, 0, 0], ["Al", "1c", 0.5, 0.5, 0], ["N", "1b", 0, 0, 0.5]], "relaxed_in": "r²SCAN", "starting_structure": "a calculated one from the Alexandria database"}, "ground_state": {"method": "r²SCAN", "program": "dft", "energy_above_hull_meV_per_atom": 36, "magnetic_order": "none"}, "notes_on_the_results": {"notes": ["The free electrons' plasma energy is 3.76 eV (3.5 across c and 4.2 along c). The plasmon is given for light polarised along c, where the crystal conducts best. That polarisation's ε₁ first rises through zero at 0.80 eV, but with an ε₂ of 6.6 that is too damped to count as a plasmon. The lowest zero that is sharp, or has little loss, is the plasmon at 8.51 eV. By axis, the lowest plasmons are: 0.78 eV across c and none under 8 eV (a zero at 0.80 eV is too damped) along c.", "Up to 8 eV, the mean ε₂ of the transitions between bands has local peaks of 28 at 2.2 eV and 9.2 at 6.1 eV. For light polarised along c, the ε₂ of the transitions between bands is already over 1 at 0.3 eV, the lowest energy that is looked at, so no onset is given. But it falls under 1 higher up. Counting only energies below 5 eV, it stays there longest from 0.44 eV, and that stretch ends at 0.72 eV. A clear window, in which it stays under 1 just above the plasmon, is looked for only where the plasmon lies under 5 eV.", "At 633 nm, depending on the polarisation, it reflects 54% across c and 50% along c, a contrast of 4 points.", "Between 0.5 and 5 eV, a small sphere of it in water absorbs with its most prominent peak at 4.84 eV, where its cross-section for each volume is 76 μm² per μm³ and ε is −1.2 + 5.7i for the polarisation that absorbs most. The sphere's plasmon needs ε₁ near −3.5 and a small ε₂.", "From 2.81 eV to 3.10 eV, ε₁ is negative for one polarisation and positive for another, and that is the widest of several such stretches. But to count as hyperbolic it has to be larger in size than ε₂ in both, and no such range is 0.05 eV wide. Within that stretch it comes nearest at 2.96 eV, where ε is 1.2 + 15i across c and −6.3 + 14i along c."]}, "run_times": {"this_property": ["r²SCAN single point with independent-particle optics (5 atoms, 686 k-points, 64 bands, k·p interpolation between the k-points): 46 s on 4 vCPUs (AMD EPYC)."]}}